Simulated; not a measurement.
{"material": "amorphous Hf₇₈Zr₂₂ oxide", "nominal_atomic_percent": {"Hf": 26.0, "O": 66.67, "Zr": 7.33}, "how_its_cells_were_made": "The learned potential PET-MAD-S 1.6 cooled 6 melts of about 100 atoms (starting temperature 4100 to 4400 K) at 91 to 290 K/ps, with its pressure corrected to DFT's, to 45% of their starting temperature, and then to 300 K in a few ps. VASP, in r²SCAN+rVV10 without spin, then relaxed each glass's atoms and volume at 0 K. Springs kept the hot anions from pairing. So fast a quench leaves more disorder than a real glass has, and the composition may really crystallise or unmix.", "cell": "Number 3 of 6. One cell's values scatter about the glass's.", "atoms_in_the_cell": {"Hf": 26, "O": 66, "Zr": 7}, "structure": {"method": "A learned potential's quench, last relaxed in r²SCAN+rVV10 by our DFT code.", "cubic_cell_side_angstrom": 10.689, "positions_angstrom": {"Hf": [[6.22, 3.12, 0.12], [10.61, 1.54, 6.86], [0.01, 9.4, 2.71], [1.06, 4.19, 9.42], [4.82, 0.83, 8.87], [2.21, 1.92, 0.83], [7.85, 1.37, 8.51], [3.42, 2.42, 5.6], [0.21, 9.77, 9.92], [5.16, 0.43, 1.38], [7.92, 9.86, 0.23], [8.19, 3.79, 5.84], [3.05, 8.74, 0.13], [6.4, 6.76, 5.67], [9.31, 6.65, 8.32], [6.21, 4.02, 3.23], [2.94, 10.51, 3.66], [9.31, 3.63, 0.92], [2.76, 4.58, 3.17], [0.66, 4.73, 6.18], [9.37, 6.37, 3.73], [8.76, 9.27, 5.69], [5.87, 7.9, 8.59], [4.63, 7.45, 3.1], [0.21, 6.58, 0.81], [5.23, 4.65, 8.0]], "O": [[5.88, 6.04, 3.72], [1.86, 3.54, 4.84], [1.86, 0.14, 10.65], [6.63, 0.65, 10.28], [9.36, 5.38, 6.41], [7.1, 10.37, 4.85], [9.4, 8.21, 7.24], [7.02, 10.3, 2.01], [9.99, 7.84, 9.89], [1.4, 1.01, 5.43], [9.68, 7.68, 2.18], [3.54, 1.26, 2.28], [10.1, 2.96, 5.3], [3.25, 4.99, 8.67], [4.46, 10.07, 10.43], [9.88, 5.21, 2.06], [7.3, 4.26, 1.46], [0.7, 0.17, 8.12], [3.18, 6.48, 3.91], [1.46, 8.2, 6.83], [4.37, 3.55, 4.16], [6.52, 4.77, 6.33], [6.31, 0.51, 7.5], [6.22, 2.08, 2.08], [4.39, 1.9, 10.67], [4.34, 9.54, 2.51], [7.99, 7.54, 4.74], [8.87, 2.76, 7.53], [3.96, 7.29, 1.24], [0.95, 3.19, 7.63], [4.24, 3.46, 6.89], [5.24, 8.25, 4.84], [1.75, 6.27, 10.06], [8.07, 4.84, 4.07], [4.42, 0.83, 4.81], [4.88, 6.6, 7.21], [9.55, 0.04, 3.93], [4.45, 9.49, 7.85], [7.13, 2.56, 4.53], [1.14, 8.53, 0.91], [0.5, 5.86, 4.42], [1.5, 3.07, 2.41], [1.89, 8.79, 3.34], [6.9, 8.4, 10.2], [3.38, 1.12, 7.5], [0.56, 5.76, 8.0], [9.02, 0.36, 6.74], [6.77, 8.58, 6.82], [0.29, 2.7, 10.66], [4.07, 7.36, 9.53], [10.0, 5.11, 10.18], [2.6, 3.66, 10.61], [9.79, 10.13, 1.01], [5.44, 4.84, 10.07], [2.01, 8.79, 9.07], [6.03, 2.68, 8.72], [9.33, 2.28, 2.52], [2.29, 5.91, 6.22], [4.41, 4.54, 1.89], [1.86, 5.66, 1.71], [9.01, 10.62, 9.37], [10.39, 8.37, 4.6], [8.13, 2.73, 10.21], [1.19, 0.48, 2.69], [7.29, 6.4, 8.31], [3.15, 9.47, 5.48]], "Zr": [[5.38, 10.0, 5.93], [0.34, 2.07, 3.67], [3.61, 5.5, 0.16], [2.48, 6.8, 8.1], [1.66, 7.55, 4.97], [2.38, 9.98, 7.32], [7.75, 0.98, 3.41]]}}, "density": {"method": "The volume that VASP's r²SCAN+rVV10 gave after the learned potential's quench.", "known_error": "It was 4% from the measured density (root mean square) in 45 oxide glasses and dense films.", "g_per_cm3": 8.61}, "thermal_conductivity": {"method": "Calculated by the harmonic theory of Allen and Feldman, in r²SCAN+rVV10 without spin, by our plane-wave PAW DFT code. That relaxed the cell's atoms again at its volume, to 0.003 eV/Å, and found its force constants by perturbation theory, at 500 eV and Γ. They were interpolated to 4×4×4 wavevectors, with the long-ranged forces of the Born charges. A mode's diffusivity sums its couplings to the others by the heat flux, and we gave that sum's delta function a Gaussian's standard deviation of 1.2 meV, which is four spacings of the lower half of the modes. The modes have Bose–Einstein statistics, and the structure is frozen at every temperature. Anharmonicity, the long free paths of sound waves, any electrons' heat and a film's interfaces are left out.", "known_error": "It usually reads low, and it failed its check on films. For about 55 bulk oxide glasses at room temperature, it gave a median 0.8 of the measured value, and 0.65 to 1.1 for eight in ten. About a quarter of those were measured as diffusivities, which we multiplied by our own heat capacities. For 19 oxide and nitride films the median was 0.8 too, but that range was 0.5 to 1.6, and it predicted the changes between one laboratory's films no better than assuming none. In–Zn and In–Ga–Zn oxides read 0.45 to 0.75, and no oxide of Hf or Zr could be checked. Other temperatures are nearly unchecked, and the cold values can be much lower still, as Si₃N₄'s was at 100 K.", "at_300_k_w_per_m_k": 0.853, "along_x_y_and_z_at_300_k_w_per_m_k": [0.833, 0.837, 0.89], "by_temperature_w_per_m_k": {"100 K": 0.403, "150 K": 0.566, "200 K": 0.693, "250 K": 0.786, "300 K": 0.853, "400 K": 0.937, "500 K": 0.983, "600 K": 1.01}}, "dielectric_response": {"method": "Perturbation theory in r²SCAN+rVV10 by our DFT code, on a shifted 2×2×2 mesh, with the ions' part from the harmonic modes at Γ. One soft mode can dominate that part in a cell.", "known_error": "These weren't themselves checked against measurements. In 356 oxide cells both constants were a median 2% above those of a method in VASP, whose static constant erred by about 25% against measured oxides. That one was 1.6 to 1.8 times too high for five of nine films with much La or Zr, and only 0.4 to 0.6 of the four highest measured constants, those of Nb₂O₅, SrTa₂O₆, LaLuO₃ and a bismuth borate.", "electronic_dielectric_constant": 4.44, "static_dielectric_constant": 19.8, "mean_born_charges_e": {"Hf": 4.99, "O": -2.5, "Zr": 5.04}}, "notes_on_the_results": {"remarks": ["1 of the 6 melts showed Bragg peaks at first, and ended amorphous only when cooled again, faster."]}, "run_times": ["r²SCAN+rVV10 relaxation, perturbation theory with a field and Allen–Feldman sums in our DFT code (99 atoms): 748 s on 16 vCPUs (AMD EPYC)."]}